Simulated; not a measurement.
{"formula": "SrTi3(BO3)4", "space_group": "C2", "property": "orbital make-up of the electronic states", "method": {"name": "r²SCAN+U (U = 1.4 eV on Ti), with Löwdin's projections of the states", "program": "our DFT code", "known_error": "In our tests on eleven compounds of Cr to Ni, VASP's U, which acts on other orbitals than our DFT code's, gave the d states 1 to 9 points more of the valence edge, in one made the lowest empty state another band's, and moved the d states' centre up by up to 0.4 eV and the anion's p down by up to 0.6 in the five where those were compared, while another choice of orbitals often changes a share by 10 to 60% of itself."}, "notes": ["Our DFT code projects the states on free atoms' orbitals, made orthogonal by Löwdin's method, and our own script averages over energy, so counts and shares are approximate.", "A shell's centre is the mean energy of the middle 80% of its filled states, over all its element's atoms, and its marks are the means around their 10% and 90% points. Its count includes its share of the bonds, so a formally empty shell has one too.", "What a shell has below the lowest energy that is counted, as in the 2s bands of N, O and F, is left out, so its count can be short.", "Energies are from the valence-band top, and states are counted down to −12 eV. A shell may have gaps between its marks, so its centre is a mean and needn't be a level. Weight in a distant band can pull a mark far out, and the centre too.", "The U lowers the filled states of the shell that it acts on and raises the empty ones, so these figures depend on its size.", "The shares of the highest filled and the lowest empty state are means over any states that are degenerate with them. Those within 0.3 eV can differ, since a flatter band nearby can outweigh that state.", "The rest of the states lies in shells that aren't named, such as most elements' outer s, or in no orbital, as between the atoms. Most metals' empty p shells aren't projected on, so their neighbours' counts and shares take in part of that weight.", "The empty d shell of Sr is projected on for the shares, and not for the counts.", "The d shell of Sr is wide enough to take in part of the neighbours' states, so its weight in the filled states can be too high.", "The remaining notes are on the crystal's structure and ground state.", "r²SCAN+U can choose the wrong magnetic order, or give one to a crystal that really has none.", "A U can give moments to a compound with one d electron that really has none, as it does the metal SrVO₃, and VO₂, whose ions really pair.", "With a U, an order of the d orbitals can distort a crystal far more than it really does."], "caution": "The crystal's structure or ground state is in some doubt; see the notes after the results.", "values": {"filled_shells": {"Ti 3d": {"electrons_per_atom": 2.0, "centre_eV": -4.33, "lower_mark_eV": -8.3, "upper_mark_eV": 0.0}, "B 2p": {"electrons_per_atom": 1.0, "centre_eV": -7.07, "lower_mark_eV": -8.1, "upper_mark_eV": -5.2}, "O 2p": {"electrons_per_atom": 5.0, "centre_eV": -5.41, "lower_mark_eV": -8.4, "upper_mark_eV": -3.2}}, "shares_within_0.3_eV_of_the_valence_band_top_percent": {"Ti 3d": 82, "O 2p": 14, "B 2p": 2, "the rest": 2}, "shares_within_0.3_eV_of_the_conduction_band_bottom_percent": {"Ti 3d": 84, "O 2p": 11, "B 2p": 2, "the rest": 2}, "shares_of_the_highest_filled_state_percent": {"Ti 3d": 81, "O 2p": 15, "B 2p": 1, "the rest": 2}, "shares_of_the_lowest_empty_state_percent": {"Ti 3d": 84, "O 2p": 11, "B 2p": 3, "the rest": 2}}, "structure": {"cell": {"a": 7.695, "b": 9.563, "c": 6.2, "beta": 112.9}, "sites": [["Sr", "2a", 0, 0, 0], ["Ti", "2a", 0, 0.438, 0], ["Ti", "4c", 0.226, 0.7671, 0.5553], ["B", "2b", 0, 0.0463, 0.5], ["B", "2b", 0, 0.4902, 0.5], ["B", "4c", 0.2194, 0.7152, 0.0607], ["O", "2b", 0, 0.6319, 0.5], ["O", "2b", 0, 0.9011, 0.5], ["O", "4c", 0.0602, 0.4176, 0.3464], ["O", "4c", 0.096, 0.1143, 0.3881], ["O", "4c", 0.1761, 0.7917, 0.2141], ["O", "4c", 0.1886, 0.5717, 0.0341], ["O", "4c", 0.1962, 0.2786, 0.0763]], "relaxed_in": "r²SCAN+U (U = 1.4 eV on Ti)", "starting_structure": "a calculated one from the Alexandria database"}, "ground_state": {"method": "r²SCAN+U", "program": "our DFT code", "energy_above_hull_meV_per_atom": 14, "magnetic_order": "antiferromagnetic", "kind_of_order_is_decided_in_this_method": false}, "notes_on_the_results": {"notes": ["The remaining notes are on the crystal's structure and ground state.", "The crystal's relaxation began in space group R32 with 20 atoms in the primitive cell, and didn't keep that symmetry.", "Against the structure on which the magnetic orders were first compared, the lowest one's relaxation strains the crystal by up to 1.5% and shifts atoms by up to 0.10 Å.", "The electrons with a U may settle in several states, and this is the lowest that a search found in this cell."]}, "run_times": {"this_property": ["Our DFT code, r²SCAN+U single point with density of states, 2 runs (40 atoms, 75 k-points, 500-point k-mesh for the density of states, spin-polarised): 12 to 16 min each on 16 vCPUs (AMD EPYC).", "Of these, the runs added for the analysis of the shells (methods run: r²SCAN+U) used 3.2 vCPU-hours.", "Of these, the runs added for the analysis of the band edges (methods run: r²SCAN+U) used 4.2 vCPU-hours.", "A calculation may also rest on runs that weren't added for it."]}}